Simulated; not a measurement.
{"formula": "AgGaO2", "space_group": "R3m", "property": "dielectric response", "method": {"name": "r²SCAN perturbation theory, at 0 K", "program": "dft", "known_error": "In our tests against measurements, in r²SCAN, electronic permittivities over 5, in transition metals' compounds, were typically 16% too high (12 crystals)."}, "notes": ["In our tests on crystals that have gaps under 1.5 eV and no Pb or Bi, the electronic permittivity was up to 40% off.", "The indices and the reflectance, at normal incidence, hold well below the gap and above the vibrations, and the polarisability is by Clausius and Mossotti's relation. A single permittivity is a mean over directions, and the single index and the reflectance follow from the mean electronic permittivity. The principal indices are listed lowest first, and the birefringence is their spread.", "Tensors have x along a and y in the plane of a and b, and a Born tensor is that of the atom at its site's listed position, with a row for each direction of the field. An element's sites are numbered in the structure's order.", "The listed frequencies are harmonic, at Γ and transverse, with each degenerate set given once, and a negative one is imaginary. Stability away from Γ wasn't calculated.", "The remaining notes are on the crystal's structure and ground state.", "r²SCAN puts Cu's and Ag's filled d levels too high, so such a compound's gap is typically 0.8 to 1.5 eV too narrow, and can close."], "caution": "The crystal's structure or ground state is in some doubt; see the notes after the results.", "structure": {"cell": {"a": 2.959, "c": 18.361}, "sites": [["Ag", "3a", 0, 0, 0], ["Ga", "3a", 0, 0, 0.162], ["O", "3a", 0, 0, 0.4366], ["O", "3a", 0, 0, 0.8821]], "relaxed_in": "r²SCAN", "starting_structure": "a calculated one from the Alexandria database"}, "values": {"static_permittivity": null, "electronic_permittivity": 5.58, "ionic_permittivity": null, "refractive_index": 2.36, "principal_refractive_indices": [2.337, 2.337, 2.413], "birefringence": 0.076, "reflectance_below_the_gap": 0.164, "electronic_polarisability_Å3_per_formula_unit": 6.69, "static_permittivity_tensor": null, "electronic_permittivity_tensor": [[5.46, 0, 0], [0, 5.46, 0], [0, 0, 5.82]], "born_charges_e": [{"site": "Ag", "mean": 1.32, "tensor": [[1.0, 0, 0], [0, 1.0, 0], [0, 0, 1.95]]}, {"site": "Ga", "mean": 3.23, "tensor": [[3.41, 0, 0], [0, 3.41, 0], [0, 0, 2.88]]}, {"site": "O1", "mean": -2.33, "tensor": [[-2.33, 0, 0], [0, -2.33, 0], [0, 0, -2.35]]}, {"site": "O2", "mean": -2.22, "tensor": [[-2.09, 0, 0], [0, -2.09, 0], [0, 0, -2.48]]}], "infrared_active_frequencies_cm-1": [-54, 238, 313, 386, 464, 622], "permittivity_that_each_adds": null, "other_optical_frequencies_cm-1": [], "highest_polar_longitudinal_frequency_cm-1": 654}, "measured": ["Measured on AgGaO2 (3-layer polytype, R-3m): highest zone-centre phonon 674 cm⁻¹ (powder, Raman)."], "ground_state": {"method": "r²SCAN", "program": "dft", "energy_above_hull_meV_per_atom": 81, "magnetic_order": "none"}, "notes_on_the_results": {"notes": ["The static permittivity is too unsure to count as a result. A vibration at Γ is imaginary, at 54i cm⁻¹, so in r²SCAN the crystal would distort, unless zero-point motion or heat holds it. The ions' response holds only at a minimum. Moving the atoms along the vibration at 54i cm⁻¹ would lower the space group to Cm, or further, depending on how its components are combined. From the electrons and the real vibrations alone, the static permittivity would be 12.6 in the plane of a and b and 10.9 along c, with a mean of 12.0. That leaves out a polar vibration that came out imaginary or at zero, so a real crystal's value may be far higher for a field along that vibration's dipole.", "The lowest optical vibration's kinetic energy is 49% Ag, 34% Ga and 17% O, and the highest one's 99% O.", "The remaining notes are on the crystal's structure and ground state.", "The crystal lies 81 meV per atom above another structure of this formula, one from the Materials Project in space group P6_3/mmc."]}, "run_times": {"this_property": ["r²SCAN DFPT Γ-point phonons, permittivity and Born charges with their ground state (4 atoms, 432 k-points, further k-points of its own for the field's response): 43 s on 4 vCPUs (Intel Xeon)."]}}